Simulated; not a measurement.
{"material": "an amorphous solid of 26.0% H, 37.7% N, 36.4% Si by atoms, at 2.3 g/cm³", "nominal_atomic_percent": {"H": 25.97, "N": 37.66, "Si": 36.36}, "how_its_cells_were_made": "Learned potentials (NEPs) cooled 6 melts of about 121 atoms (starting temperature 3800 to 4000 K) at 8.3 to 8.8 K/ps, at the stated density. Of several coolings of each, the amorphous one of lowest energy was annealed by the learned potential PET-MAD. The amorphous ones were 6 from the NEP fitted to PBEsol. VASP, in r²SCAN+rVV10 without spin, then relaxed each glass's atoms at 0 K. Springs hindered gas molecules from forming while it was hot. The density is an input. So fast a quench leaves far more dangling bonds than a real film has, and the composition may really crystallise or unmix.", "cells": 6, "density": {"method": "It's an input.", "g_per_cm3": 2.3}, "pressure": {"method": "The static pressure at that density, in r²SCAN+rVV10 by our DFT code.", "known_error": "It was within 1.5 GPa of VASP's in 19 films. It depends on the quench, and isn't a prediction of a deposited film's stress.", "gpa": -1.2}, "thermal_conductivity": {"method": "Calculated by the harmonic theory of Allen and Feldman, in r²SCAN+rVV10 without spin, by our plane-wave PAW DFT code. That relaxed each cell's atoms again at its volume, to 0.003 eV/Å, and found its force constants by perturbation theory, at 500 eV and the k-point (¼, ¼, ¼). They were interpolated to 4×4×4 wavevectors, with the long-ranged forces of the Born charges. Those forces are left out in cell 2, where the filled and empty levels at that k-point, which may be a defect's, lie within 0.5 eV, and the levels there are smeared by 0.05 eV. A mode's diffusivity sums its couplings to the others by the heat flux, and we gave that sum's delta function a Gaussian's standard deviation of 1.8 meV, which is four spacings of the lower half of the modes. The modes have Bose–Einstein statistics, and the structure is frozen at every temperature. Anharmonicity, the long free paths of sound waves, any electrons' heat and a film's interfaces are left out.", "known_error": "It failed its check, and can read far too low. For 17 films of silicon nitride, silicon and carbon at room temperature, it gave a median 0.7 of the measured value, and 0.4 to 1.0 for eight in ten. It told them apart no better than one constant does. Hydrogenated silicon came out at a third of the measured value, and a bulk diamond-like carbon at under a tenth. Three carbon films read 0.8 to 1.5 at room temperature, and 0.4 to 0.9 at 100 K.", "numerical_tests": "In tests on ten networks' cells, more k-points moved the value at 300 K by 1% or less, and the Born charges' forces by up to 3%. Twice the atoms raised silicon's by 11%. VASP's force constants, with our own sum, agreed within about 1% in one cell.", "cautions": ["Some of these results are doubtful; see the notes after them."], "at_300_k_w_per_m_k": 0.84, "its_standard_error_over_the_cells": 0.01, "by_cell_at_300_k_w_per_m_k": {"1": 0.821, "2": 0.807, "3": 0.867, "4": 0.825, "5": 0.847, "6": 0.872}, "thermal_diffusivity_at_300_k_mm2_per_s": 0.463, "by_temperature_w_per_m_k": {"100 K": 0.342, "150 K": 0.52, "200 K": 0.655, "250 K": 0.759, "300 K": 0.84, "400 K": 0.953, "500 K": 1.02, "600 K": 1.07}, "notes_on_the_results": {"cautions": ["In cells 3 and 6, halving or doubling the Gaussian changes the value at 100 K by 10 to 12%."]}}, "minimum_thermal_conductivity": {"method": "Cahill and Pohl's formula, for comparison, with the speeds of sound from Voigt's averages of VASP's r²SCAN+rVV10 elastic constants. For those a learned potential proposed how the ions follow a strain.", "known_error": "For 17 films, the value at 300 K was a median 0.75 of the measured one, and 0.55 to 1.5 for eight in ten. It told them apart no better than one constant does.", "longitudinal_and_transverse_speeds_km_per_s": [7.93, 4.65], "at_300_k_w_per_m_k": 1.4, "at_high_temperature_w_per_m_k": 1.9}, "thermodynamics": {"method": "Our harmonic sums over the same r²SCAN+rVV10 modes of our DFT code, at constant volume.", "known_error": "They weren't checked against measurements. They leave out anharmonicity, expansion, the glass transition and the configurational entropy.", "heat_capacity_j_per_g_k": {"100 K": 0.206, "150 K": 0.367, "200 K": 0.521, "250 K": 0.664, "300 K": 0.789, "400 K": 0.982, "500 K": 1.12, "600 K": 1.21}, "vibrational_entropy_at_300_k_j_per_k_and_mole_of_atoms": 9.63, "zero_point_energy_mev_per_atom": 138.0}, "vibrations": {"method": "Our sums over the same harmonic r²SCAN+rVV10 modes and Allen–Feldman diffusivities of our DFT code, with the cells pooled. A participation ratio is 1 where all atoms share a mode's energy equally.", "known_error": "They weren't checked against measurements. In four cells of various glasses, VASP's wavenumbers agreed within about 5 cm⁻¹ (root mean square). So small a cell describes the lowest band poorly, and overstates a localised mode's participation ratio.", "columns": ["per cent of the modes", "their mean diffusivity in mm²/s", "per cent of the conductivity at 300 K", "their mean participation ratio at Γ", "per cent of the infrared intensity at Γ, by the Born charges of cells 1, 3, 4, 5 and 6"], "by_wavenumber_per_cm": {"0 to 200": [9.2, 0.852, 32.9, 0.3, 0.4], "200 to 400": [20.5, 0.546, 40.8, 0.39, 2.4], "400 to 600": [15.7, 0.348, 15.4, 0.34, 7.7], "600 to 800": [16.1, 0.162, 4.8, 0.23, 29.8], "800 to 1000": [22.4, 0.202, 5.1, 0.25, 44.0], "1000 to 1200": [7.2, 0.18, 1.0, 0.14, 7.9], "1200 to 1400": [0.3, 0.012, 0.0, 0.01, 0.4], "1600 to 1800": [0.1, 0.012, 0.0, 0.01, 0.8], "1800 to 2000": [0.1, 0.001, 0.0, 0.01, 0.1], "2000 to 2200": [1.5, 0.005, 0.0, 0.01, 2.2], "2200 to 2400": [6.5, 0.006, 0.0, 0.02, 4.0], "2400 to 2600": [0.1, 0.0, 0.0, 0.01, 0.1], "3200 to 3400": [0.1, 0.0, 0.0, 0.01, 0.1], "3400 to 3600": [0.2, 0.0, 0.0, 0.01, 0.2]}}, "dielectric_response": {"method": "Perturbation theory in r²SCAN+rVV10 by our DFT code, on a shifted 2×2×2 mesh, with the ions' part from the harmonic modes at Γ. One soft mode can dominate that part in a cell, so these are medians over cells 1, 3, 4, 5 and 6.", "known_error": "These weren't checked against measurements, and defect levels in a quenched cell's gap can inflate them. In 16 cells the electronic constant was a median 7% above that of a method in VASP, and the static one 11%.", "electronic_dielectric_constant": 3.82, "static_dielectric_constant": 6.47, "mean_born_charges_e": {"H": -0.43, "N": -2.41, "Si": 2.78}}, "run_times": ["melt and quenches on learned NEPs in LAMMPS, and an anneal on PET-MAD-S 1.6, 6 runs (119 to 123 atoms): 6,630 to 6,938 s each on 4 vCPUs (AMD EPYC).", "r²SCAN+rVV10 relaxation, perturbation theory with a field and Allen–Feldman sums in our DFT code, 5 runs (119 to 123 atoms): 707 to 837 s each on 16 vCPUs (AMD EPYC).", "r²SCAN+rVV10 relaxation, perturbation theory and Allen–Feldman sums in our DFT code (122 atoms): 668 s on 16 vCPUs (AMD EPYC)."]}